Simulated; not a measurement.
{"formula": "Y3Mg3PtCuAu", "space_group": "P-6", "property": "Bader charges", "method": {"name": "r²SCAN, with Bader's analysis of the density", "program": "our DFT code", "known_error": "In our tests on over 100 crystals, our DFT code's and VASP's mean charges of an element differed by 0.01 e in the median, and by about 0.3 e at most, in perchlorates, where our DFT code's match a calculation with all the electrons."}, "notes": ["A Bader charge is not an oxidation state: in a salt it's usually smaller, and in an alloy it also counts how the atoms share the space.", "Our own script averages the atoms' charges, and gives any maximum of the density on a bond between two like atoms of a non-metal or metalloid to those atoms.", "Electrons between the atoms, as in an electride, count as an atom's unless the density has a maximum there.", "The values leave out spin–orbit coupling."], "structure": {"cell": {"a": 7.574, "c": 3.938}, "sites": [["Y", "3j", 0.3213, 0.075, 0], ["Mg", "3k", 0.0915, 0.6659, 0.5], ["Pt", "1b", 0, 0, 0.5], ["Cu", "1c", "1/3", "2/3", 0], ["Au", "1f", "2/3", "1/3", 0.5]], "relaxed_in": "r²SCAN", "starting_structure": "a calculated one from the Open Quantum Materials Database"}, "values": {"mean_charges_e": {"Y": 1.61, "Mg": 1.32, "Pt": -3.1, "Cu": -3.05, "Au": -2.64}, "mean_basin_volumes_Å3": {"Y": 17.0, "Mg": 8.4, "Pt": 39.8, "Cu": 39.9, "Au": 39.7}}, "ground_state": {"method": "r²SCAN", "program": "our DFT code", "energy_above_hull_meV_per_atom": 0, "magnetic_order": "none"}, "run_times": {"this_property": ["Our DFT code, r²SCAN single point with Bader charges (9 atoms, 588 k-points): 40 s on 4 vCPUs (AMD EPYC)."]}}